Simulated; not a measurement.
{"formula": "Zr4AlC2P", "space_group": "P-6m2", "property": "Bader charges", "method": {"name": "r²SCAN, with Bader's analysis of the density", "program": "our DFT code", "known_error": "In our tests on over 100 crystals, our DFT code's and VASP's mean charges of an element differed by 0.01 e in the median, and by about 0.3 e at most, in perchlorates, where our DFT code's match a calculation with all the electrons."}, "notes": ["Sites are numbered by element in the order of the structure's list, and are given only where an element's atoms differ by 0.05 e or more.", "A Bader charge is not an oxidation state: in a salt it's usually smaller, and in an alloy it also counts how the atoms share the space.", "Our own script averages the atoms' charges, and gives any maximum of the density on a bond between two like atoms of a non-metal or metalloid to those atoms.", "Electrons between the atoms, as in an electride, count as an atom's unless the density has a maximum there."], "values": {"mean_charges_e": {"Zr": 1.72, "Al": -0.98, "C": -2.16, "P": -1.56}, "charges_of_unlike_sites_e": {"Zr1": 1.84, "Zr2": 1.6}, "mean_basin_volumes_Å3": {"Zr": 13.6, "Al": 26.6, "C": 15.2, "P": 21.7}}, "structure": {"cell": {"a": 3.398, "c": 13.309}, "sites": [["Zr", "2g", 0, 0, 0.3654], ["Zr", "2h", "1/3", "2/3", 0.174], ["Al", "1a", 0, 0, 0], ["C", "2i", "2/3", "1/3", 0.2675], ["P", "1d", "1/3", "2/3", 0.5]], "relaxed_in": "r²SCAN", "starting_structure": "a calculated one from the Open Quantum Materials Database"}, "ground_state": {"method": "r²SCAN", "program": "our DFT code", "energy_above_hull_meV_per_atom": 75, "magnetic_order": "none"}, "run_times": {"this_property": ["Our DFT code, r²SCAN single point with Bader charges (8 atoms, 900 k-points): 23 s on 4 vCPUs (Intel Xeon)."]}}